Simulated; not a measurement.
{"formula": "CaAcInBr6", "space_group": "P-31c", "property": "relaxed structure and formation energy", "method": {"name": "r²SCAN+rVV10", "program": "dft", "known_error": "On compounds with a large volume per atom in our tests, it missed measured formation enthalpies by 0.06 eV per atom and volumes by 1.7% on average."}, "notes": ["A learned potential took the relaxation's first steps, and DFT finished it. No distortion of lower symmetry was looked for, except any that an order of spins or orbitals brings, so the crystal may be unstable against one.", "The values with spin–orbit coupling rest on a further run, with no atom moved. All the others leave it out.", "The hull is built from a list of measured and predicted phases of these elements, in the same method. Most of those were relaxed by a learned potential and then loosely by DFT, which in a few left the potential's cell as it was.", "Our list of phases has no other structure of this formula, so none was compared.", "Actinium has no stable isotope, so this crystal is radioactive.", "The gap of a halide in r²SCAN+rVV10 is typically 25 to 35% too narrow, by our tests."], "values": {"formation_energy_eV_per_atom": -1.904, "energy_above_hull_meV_per_atom": 93, "cohesive_energy_eV_per_atom": 3.86, "band_gap_eV": 3.58, "gap_is_direct": false, "least_direct_gap_eV": 3.63, "density_g_per_cm3": 4.18, "volume_Å3_per_atom": 38.05, "magnetic_order": "none", "formation_energy_with_spin_orbit_eV_per_atom": -1.897, "band_gap_with_spin_orbit_eV": 3.55, "least_direct_gap_with_spin_orbit_eV": 3.6, "dimensions_of_bonding": 3, "is_polar": false, "nearest_neighbours_Å": {"Ca–Br": 2.89, "Ac–Br": 3.04, "In–Br": 3.26}, "neighbours": {"Ca": "6 Br at 2.89 Å [CaBr₆ octahedron, angles 86 to 94°]", "In": "6 Br at 3.26 Å [InBr₆ octahedron, angles 84 to 96°]", "Ac": "6 Br at 3.04 Å [AcBr₆ octahedron, angles 81 to 94°]", "Br": "1 Ca at 2.89 Å, 1 Ac at 3.04 Å and 1 In at 3.26 Å"}, "lowest_mixture_of_other_formulas": [{"formula": "CaInBr3", "space_group": "Cmcm", "share_of_atoms": 0.556, "formation_energy_eV_per_atom": -1.678, "structure_is_from": "the Materials Project"}, {"formula": "AcBr3", "space_group": "P6_3/m", "share_of_atoms": 0.444, "formation_energy_eV_per_atom": -2.394, "structure_is_from": "the Materials Project"}], "energy_above_that_mixture_meV_per_atom": 93}, "structure": {"cell": {"a": 7.686, "c": 13.386}, "sites": [["Ca", "2c", "1/3", "2/3", 0.25], ["In", "2b", 0, 0, 0], ["Ac", "2d", "2/3", "1/3", 0.25], ["Br", "12i", 0.015, 0.3705, 0.1262]], "relaxed_in": "r²SCAN+rVV10", "before_relaxation": {"source": "a calculated one from the Alexandria database", "space_group": "P-31c", "cell": {"a": 7.762, "c": 14.162}, "sites": [["Ca", "2c", "1/3", "2/3", 0.25], ["In", "2b", 0, 0, 0], ["Ac", "2d", "2/3", "1/3", 0.25], ["Br", "12i", 0.0124, 0.369, 0.1324]]}}, "notes_on_the_results": {"notes": ["Through its 6 Br, Ca shares edges with 3 Ac, and corners with 6 In. Through its 6 Br, In shares corners with 6 Ca and 6 Ac. Through its 6 Br, Ac shares edges with 3 Ca, and corners with 6 In.", "The formation energy is relative to fcc Ca, fcc In, fcc Ac and solid Br₂.", "No moments survive from a start with parallel spins.", "The band gap is indirect, from Γ to M. The least direct gap lies at Γ."]}, "run_times": {"relaxation_and_ground_state": ["The learned potential PET-MAD, first guess at the structure, which DFT may not use (18 atoms): 10 s on 4 vCPUs (AMD EPYC).", "r²SCAN+rVV10 single point, 2 runs (18 atoms): 74 s (12 k-points) and 2.8 min (18 k-points, spin-polarised) on 4 vCPUs (Intel Xeon).", "r²SCAN+rVV10 relaxation, 2 runs (18 atoms): 43 s (75 k-points, 2 steps) and 3.0 min (18 k-points, 10 steps) on 16 vCPUs (Intel Xeon).", "r²SCAN+rVV10 single point with band energies, 3 runs (18 atoms, 18 k-points): from 25 s (bands at 30 k-points) to 31 s (bands at 21 k-points) on 16 vCPUs (Intel Xeon), summing to 84 s.", "r²SCAN+rVV10+SOC single point with band energies (18 atoms, 12 k-points, bands at 8 k-points): 2.4 min on 16 vCPUs (Intel Xeon).", "Together these used 2.3 vCPU-hours."]}}